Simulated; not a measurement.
{"formula": "Tl2CuAsO4", "space_group": "P2_1", "property": "dielectric response", "method": {"name": "r²SCAN perturbation theory, at 0 K", "program": "dft", "known_error": "In our tests against measurements, in r²SCAN, electronic permittivities under 5, in transition metals' compounds, were typically 10% off (4 crystals), and static ones under 20 were 4% off (85, mostly measured at room temperature)."}, "notes": ["Our six compounds of Cu had electronic permittivities 15 to 38% too high.", "The indices and the reflectance, at normal incidence, hold well below the gap and above the vibrations, and the polarisability is by Clausius and Mossotti's relation. A single permittivity is a mean over directions, and the single index and the reflectance follow from the mean electronic permittivity. The principal indices are listed lowest first, and the birefringence is their spread.", "Tensors have x along a and y in the plane of a and b, and a Born tensor is that of the atom at its site's listed position, with a row for each direction of the field. An element's sites are numbered in the structure's order.", "The listed frequencies are harmonic, at Γ and transverse, with each degenerate set given once. Stability away from Γ wasn't calculated.", "The static permittivity is for a cell that keeps its shape, so it leaves out any part from a piezoelectric strain.", "The values leave out spin–orbit coupling.", "The remaining notes are on the crystal's structure and ground state.", "r²SCAN binds monovalent Cu in oxides too weakly against divalent Cu and the metal, by about 0.1 eV for each Cu atom in our test against measurement. So it makes Cu₂O unstable against CuO and Cu, though the real one is stable.", "r²SCAN puts Cu's and Ag's filled d levels too high, so such a compound's gap is typically 0.8 to 1.5 eV too narrow, and can close.", "With spin–orbit coupling a gap in r²SCAN is usually too narrow, so it needn't be nearer the real one than the gap without."], "caution": "The crystal's structure or ground state is in some doubt; see the notes after the results.", "structure": {"cell": {"a": 6.283, "b": 5.243, "c": 8.672, "beta": 98.08}, "sites": [["Tl", "2a", 0.1749, -0.0332, 0.1708], ["Tl", "2a", 0.2778, 0.5, 0.5023], ["Cu", "2a", 0.4001, 0.3792, 0.9934], ["As", "2a", 0.2153, 1.003, 0.7658], ["O", "2a", 0.0415, 0.8876, 0.8799], ["O", "2a", 0.1301, 0.959, 0.5751], ["O", "2a", 0.2384, 0.3286, 0.7997], ["O", "2a", 0.5323, 0.3781, 0.1952]], "relaxed_in": "r²SCAN", "starting_structure": "a calculated one from the Materials Project"}, "values": {"static_permittivity": 14.9, "electronic_permittivity": 4.77, "ionic_permittivity": 10.1, "refractive_index": 2.18, "principal_refractive_indices": [2.145, 2.198, 2.211], "birefringence": 0.067, "reflectance_below_the_gap": 0.138, "electronic_polarisability_Å3_per_formula_unit": 18.8, "static_permittivity_tensor": [[11.8, 0, -0.1], [0, 21.0, 0], [-0.1, 0, 11.7]], "electronic_permittivity_tensor": [[4.77, 0, -0.1], [0, 4.89, 0], [-0.1, 0, 4.66]], "born_charges_e": [{"site": "Tl1", "mean": 1.9, "tensor": [[2.27, -0.05, 0.17], [0.08, 1.83, 0.04], [-0.03, 0.03, 1.6]]}, {"site": "Tl2", "mean": 1.87, "tensor": [[1.94, -0.05, -0.11], [0.06, 1.79, -0.05], [0.04, 0.09, 1.87]]}, {"site": "Cu", "mean": 0.69, "tensor": [[0.48, -0.08, 0.56], [-0.07, 0.47, 0.15], [0.42, 0.1, 1.12]]}, {"site": "As", "mean": 3.52, "tensor": [[3.3, 0.01, 0.11], [-0.01, 3.47, 0], [0.06, -0.09, 3.79]]}, {"site": "O1", "mean": -2.09, "tensor": [[-2.07, -0.67, 0.16], [-0.61, -1.97, 0.11], [0.28, 0.13, -2.24]]}, {"site": "O2", "mean": -2.14, "tensor": [[-2.05, 0.19, -0.35], [0.24, -1.88, -0.17], [-0.43, -0.27, -2.49]]}, {"site": "O3", "mean": -1.97, "tensor": [[-1.85, 0.02, -0.18], [0.05, -2.21, 0.03], [0.04, 0.02, -1.86]]}, {"site": "O4", "mean": -1.78, "tensor": [[-2.03, -0.42, -0.35], [-0.46, -1.52, -0.12], [-0.37, -0.09, -1.79]]}], "infrared_active_frequencies_cm-1": [30, 34, 34, 41, 42, 44, 47, 54, 59, 69, 71, 72, 77, 80, 83, 97, 105, 114, 136, 136, 153, 169, 179, 217, 226, 260, 283, 310, 321, 339, 343, 353, 359, 483, 511, 555, 559, 714, 717, 786, 790, 793, 796, 810, 832], "permittivity_that_each_adds": [0.85, 0.71, 0.0, 0.54, 0.08, 0.12, 0.0, 1.34, 0.03, 0.42, 0.03, 1.39, 0.5, 0.64, 0.97, 0.03, 0.02, 0.07, 0.01, 0.46, 0.08, 0.18, 0.11, 0.01, 0.02, 0.02, 0.01, 0.18, 0.06, 0.17, 0.14, 0.05, 0.25, 0.07, 0.0, 0.04, 0.12, 0.09, 0.0, 0.11, 0.08, 0.02, 0.0, 0.06, 0.0], "other_optical_frequencies_cm-1": [], "highest_polar_longitudinal_frequency_cm-1": 842}, "ground_state": {"method": "r²SCAN", "program": "dft", "energy_above_hull_meV_per_atom": 29, "magnetic_order": "none"}, "notes_on_the_results": {"notes": ["Of the 10.1 that the ions add to the mean permittivity, 1.39 comes from the vibration at 72 cm⁻¹ (kinetic energy 41% Tl, 33% Cu, 15% O and 10% As), 1.34 from that at 54 cm⁻¹ (58% Tl, 20% O and 12% Cu) and 0.97 from that at 83 cm⁻¹ (27% As, 27% O, 26% Tl and 21% Cu). The lowest vibration that adds 0.1 or more is at 30 cm⁻¹ (83% Tl), and adds 0.85. The polar vibrations' mean frequency, weighted by what each adds and taken over inverse squares, is 56 cm⁻¹.", "The lowest optical vibration's kinetic energy is 83% Tl, and the highest one's 79% O and 21% As.", "The remaining notes are on the crystal's structure and ground state.", "The crystal's relaxation moved far from the starting structure.", "Another structure of this formula, one from the Materials Project in space group P2_1/c, lies 11 meV per atom below the crystal."]}, "run_times": {"this_property": ["r²SCAN DFPT Γ-point phonons, permittivity and Born charges with their ground state (16 atoms, 60 k-points, further k-points of its own for the field's response): 43 s on 16 vCPUs (AMD EPYC).", "r²SCAN DFPT Γ-point phonons with their ground state (16 atoms, 210 k-points): 5.2 min on 16 vCPUs (Intel Xeon).", "Together these used 95 vCPU-minutes."]}}